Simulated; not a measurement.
{"formula": "Sc3In3TiSe8", "space_group": "R-3m", "property": "Bader charges", "method": {"name": "r²SCAN+rVV10, with Bader's analysis of the density", "program": "our DFT code", "known_error": "In our tests on over 100 crystals, our DFT code's and VASP's mean charges of an element differed by 0.01 e in the median, and by about 0.3 e at most, in perchlorates, where our DFT code's match a calculation with all the electrons."}, "notes": ["Sites are numbered by element in the order of the structure's list, and are given only where an element's atoms differ by 0.05 e or more.", "A Bader charge is not an oxidation state: in a salt it's usually smaller, and in an alloy it also counts how the atoms share the space.", "Our own script averages the atoms' charges, and gives any maximum of the density on a bond between two like atoms of a non-metal or metalloid to those atoms.", "Electrons between the atoms, as in an electride, count as an atom's unless the density has a maximum there."], "caution": "The crystal's structure or ground state is in some doubt; see the notes after the results.", "values": {"mean_charges_e": {"Sc": 1.77, "In": 0.71, "Ti": 1.73, "Se": -1.15}, "charges_of_unlike_sites_e": {"Se1": -1.21, "Se2": -1.12}, "mean_basin_volumes_Å3": {"Sc": 10.8, "In": 26.4, "Ti": 10.1, "Se": 31.7}}, "structure": {"cell": {"a": 7.643, "c": 22.529}, "sites": [["Sc", "9d", 0.5, 0, 0.5], ["In", "9e", 0.5, 0, 0], ["Ti", "3b", 0, 0, 0.5], ["Se", "6c", 0, 0, 0.2346], ["Se", "18h", 0.1606, 0.8394, 0.567]], "relaxed_in": "r²SCAN+rVV10", "starting_structure": "a calculated one from the Alexandria database"}, "ground_state": {"method": "r²SCAN+rVV10", "program": "our DFT code", "energy_above_hull_meV_per_atom": 50, "magnetic_order": "none"}, "notes_on_the_results": {"notes": ["The remaining notes are on the crystal's structure and ground state.", "The ground state's bands, in r²SCAN+rVV10, touch or overlap only slightly, and that functional can close a real gap."]}, "run_times": {"this_property": ["Our DFT code, r²SCAN+rVV10 single point with Bader charges (15 atoms, 245 k-points): 26 s on 16 vCPUs (AMD EPYC)."]}}